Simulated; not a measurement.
{"formula": "ScNb(PO4)2(SO4)", "space_group": "Cc", "property": "elastic stiffness", "method": {"name": "r²SCAN, from the stresses under small strains with the atoms relaxed, at 0 K", "program": "dft", "known_error": "In our tests of r²SCAN on semiconductors and insulators without moments, the bulk modulus was typically 6% from the measured one (167 crystals), and the shear modulus 4%, mostly too high (57)."}, "notes": ["The remaining notes are on the crystal's structure and ground state.", "In a wide-gap oxide of Ti, V, Nb, Ta, Mo or W, the gap in r²SCAN is typically 0 to 15% below the measured edge of absorption, by our tests."], "caution": "Some of these results are doubtful; see the notes after them.", "structure": {"cell": {"a": 15.197, "b": 8.767, "c": 9.081, "beta": 124.87}, "sites": [["Sc", "4a", -0.0062, 0.2487, -0.0106], ["Nb", "4a", 0.2137, 0.2601, 0.6395], ["P", "4a", 0.1073, 0.469, 0.8155], ["P", "4a", 0.4616, 0.3885, 0.8085], ["S", "4a", 0.2469, 0.0957, 0.3241], ["O", "4a", 0.053, 0.3593, 0.8646], ["O", "4a", 0.034, 0.4347, 0.1552], ["O", "4a", 0.0663, 0.1876, 0.4713], ["O", "4a", 0.1502, 0.1646, 0.1742], ["O", "4a", 0.1876, 0.4266, 0.4808], ["O", "4a", 0.1824, 0.3759, 0.7799], ["O", "4a", 0.2559, 0.1194, 0.4941], ["O", "4a", 0.2425, 0.0734, 0.7972], ["O", "4a", 0.3395, 0.1546, 0.3338], ["O", "4a", 0.3653, 0.305, 0.7942], ["O", "4a", 0.459, 0.4455, 0.3451], ["O", "4a", 0.4521, 0.3606, 0.6375]], "relaxed_in": "r²SCAN", "starting_structure": "a calculated one from the Materials Project"}, "values": {"bulk_modulus_GPa": null, "shear_modulus_GPa": null, "young_modulus_GPa": null, "poisson_ratio": null, "elastically_stable": null, "elastic_constants_GPa": null, "density_g_per_cm3": 2.84}, "ground_state": {"method": "r²SCAN", "program": "dft", "energy_above_hull_meV_per_atom": 29, "magnetic_order": "none"}, "notes_on_the_results": {"notes": ["A strain of about 1% moves atoms by up to 0.20 Å, too far for the stresses to be taken as linear in it, so there are no reliable elastic constants. The crystal is very soft along that motion, or unstable. Atoms of the site O4, counting that element's sites in the structure's order, move furthest, one of them roughly along [1−10], under the strain ε₅ = +1.5%, ε₆ = −1.5% (x along a and y in the plane of a and b).", "A linear fit to the stresses all the same gives, in GPa, C₁₁ = 128, C₁₂ = 46.6, C₁₃ = 46.4, C₂₂ = 143, C₂₃ = 51.0, C₃₃ = 48.2, C₄₄ = 47.0, C₅₅ = 49.7, C₆₆ = 37.8, C₁₅ = −11.1, C₂₅ = −27.2, C₃₅ = −18.8, C₄₆ = −17.9 (atoms relaxed under strains of about 1%, x along a and y in the plane of a and b). Hill's mean of those gives a bulk modulus of 54.3 GPa and a shear modulus of 31.2 GPa. These numbers may be far off, and don't count as results."]}, "run_times": {"this_property": ["r²SCAN relaxation in a fixed cell for the elastic constants, 8 runs (34 atoms, 48 k-points): from 54 s (7 steps) to 2.2 min (10 steps) on 16 vCPUs (AMD EPYC), summing to 12 min."]}}